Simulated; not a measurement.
{"formula": "BaLa2Ru", "space_group": "Pmmn", "property": "magnetic moments under pressure", "method": {"name": "r²SCAN, from cells of slightly less and more volume with the shape and atoms relaxed, at 0 K", "program": "dft", "known_error": "In our tests of r²SCAN on three strongly magnetic metals, the net moment's fall with pressure was within 12% of the measured one in two of them, but three times too small in YFe₂, and in 29 crystals whose d ln m/d ln V was 1 or more, another meta-GGA found no magnetic order in half, and typically differed by a factor of two in the rest."}, "caution": "Some of these results are doubtful; see the notes after them.", "values": {"log_moment_slope_with_log_volume": null, "hydrostatic_bulk_modulus_GPa": 16.5}, "structure": {"origin_choice": 2, "cell": {"a": 4.391, "b": 5.535, "c": 12.764}, "sites": [["Ba", "2a", 0.25, 0.25, 0.1093], ["La", "2a", 0.25, 0.25, 0.4346], ["La", "2a", 0.25, 0.25, 0.7284], ["Ru", "2b", 0.25, 0.75, 0.384]], "relaxed_in": "r²SCAN", "starting_structure": "a calculated one from the Alexandria database"}, "ground_state": {"method": "r²SCAN", "program": "dft", "energy_above_hull_meV_per_atom": 36, "magnetic_order": "ferromagnetic", "kind_of_order_is_decided_in_this_method": false}, "notes_on_the_results": {"notes": ["With 2% less and more volume (steps of 0.02 in ln V), and the shape and atoms relaxed, in the same magnetic order, the pressure changes by +0.31 and −0.35 GPa, which is a bulk modulus of 16.5 GPa. Each 1% of volume changes a by 0.29%, b by 0.11% and c by 0.61%.", "The integral of the spin density's size, which is 0.19 μB per atom, changes by −36.43% when squeezed and by +9.15% when stretched. Those make no single slope, as where the spin state changes. The squeezed side alone gives a d ln m/d ln V of 18.22 and the stretched side 4.57, and neither counts as a result.", "Its elastic constants didn't settle whether the structure is mechanically stable, and these results are for it with its symmetry kept.", "The remaining notes are on the crystal's structure and ground state.", "The magnetic order is undecided, since a rougher run with opposed spins, which are slight within the atomic spheres, ended near or below parallel spins and wasn't followed up. DFT often gives a metal weak moments that the real one lacks, so this one's may not be real."]}, "run_times": {"this_property": ["r²SCAN relaxation in a fixed cell, 8 runs (8 atoms, 288 k-points, spin-polarised): from 1.7 min (1 step) to 5.0 min (3 steps) on 16 vCPUs (AMD EPYC), summing to 26 min."]}}